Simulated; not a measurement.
{"formula": "NaTlCa2I6", "space_group": "R3", "property": "Bader charges", "method": {"name": "r²SCAN+rVV10, with Bader's analysis of the density", "program": "our DFT code", "known_error": "In our tests on over 100 crystals, our DFT code's and VASP's mean charges of an element differed by 0.01 e in the median, and by about 0.3 e at most, in perchlorates, where our DFT code's match a calculation with all the electrons."}, "notes": ["A Bader charge is not an oxidation state: in a salt it's usually smaller, and in an alloy it also counts how the atoms share the space.", "Our own script averages the atoms' charges, and gives any maximum of the density on a bond between two like atoms of a non-metal or metalloid to those atoms.", "The values leave out spin–orbit coupling.", "The remaining notes are on the crystal's structure and ground state.", "Without spin–orbit coupling, the gap in r²SCAN+rVV10 of a halide of Tl or Pb is typically about 10% too narrow.", "With spin–orbit coupling a gap in r²SCAN+rVV10 is usually too narrow, so it needn't be nearer the real one than the gap without."], "structure": {"cell": {"a": 8.117, "c": 21.391}, "sites": [["Na", "3a", 0, 0, 0], ["Tl", "3a", 0, 0, 0.4896], ["Ca", "3a", 0, 0, 0.1941], ["Ca", "3a", 0, 0, 0.6881], ["I", "9b", 0.0266, 0.3394, 0.2703], ["I", "9b", 0.0631, 0.7191, 0.7683]], "relaxed_in": "r²SCAN+rVV10", "starting_structure": "a calculated one from the Alexandria database"}, "values": {"mean_charges_e": {"Na": 0.87, "Tl": 0.6, "Ca": 1.53, "I": -0.76}, "mean_basin_volumes_Å3": {"Na": 10.6, "Tl": 33.7, "Ca": 14.7, "I": 54.5}}, "ground_state": {"method": "r²SCAN+rVV10", "program": "our DFT code", "energy_above_hull_meV_per_atom": 46, "magnetic_order": "none"}, "run_times": {"this_property": ["Our DFT code, r²SCAN+rVV10 single point with Bader charges (10 atoms, 100 k-points): 64 s on 4 vCPUs (Intel Xeon)."]}}